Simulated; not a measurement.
{"title": "Electromigration barriers: the Sc adatom on reconstructed Al3Sc(210)", "crystal": {"formula": "Al3Sc", "structure": "L12", "space group": "Pm-3m (221)", "r²SCAN conventional cell's edges in Å, and its angles": [4.087, 4.087, 4.087, 90.0, 90.0, 90.0]}, "face": "A bare cut that is reconstructed in two of its own cells, with periods of 10.0 and 8.2 Å, at 66° and 0° to [001]. That is the lowest such form that was found, 0.08 J/m² under the relaxed ideal cut in r²SCAN, without spin. The learned potentials PET-MAD and PET-OMat, and our earlier runs of defects on this face, proposed such forms, and DFT relaxed the likely ones. A wider reconstruction, or another cut or composition, may be lower still. It has Al outermost. The face was chosen before that search, among relaxed ideal cuts. Of this plane's 2 cuts this was the lowest in r²SCAN, at the exact composition. Those cuts are all between whole layers. A face with only part of its top layer wasn't among them, and can be lower.", "method": "Plane-wave PAW DFT, in a periodic slab of 132 atoms, 9.8 Å thick, with its lowest layers held, about 15 Å of vacuum and a dipole correction, at the perfect crystal's lattice at 0 K, with no spin–orbit coupling or zero-point energy. The learned potential PET-MAD proposed the starting structures, and gives none of the values. Structures and vibrations are r²SCAN's, without spin, with 0.25 eV of Gaussian smearing and k-points about 0.21 Å⁻¹ apart. Energies are single points on an interpolated mesh that is twice as fine, extrapolated from 0.15 eV of smearing to none, each with a search for lower electronic and magnetic states at 0.34 Å⁻¹. PBEsol and RPBE take those structures, scaled to their own volumes of the crystal. The smooth cutoff's middle is 360 eV in r²SCAN and 360 eV in the others. The vibrations of form 2, form 3, form 4, the saddle of hop 4, the saddle of hop 5, the saddle of hop 6, the saddle of hop 7, the saddle of hop 10 and the saddle of hop 11 were run separately, in 97 minutes on an H100, and aren't among its listed runs.", "lab_check": "This method missed its lab check. The main method differed from 11 measured barriers of a metal's own adatom, on faces of Al, Cu, Ir, Rh and W, by 22% on average (9 too high), and gave no value for 1 more. Our limit for passing is 20%. Vacancies, formation energies and compounds' faces are unchecked.", "our_tests": "In r²SCAN, on pure metals, larger slabs moved 47 defects' easiest barriers on average by 5% of their mean size (0.29 eV at most, and 8 by over 10%), their formation energies by 10% (0.22 eV, and 22), and 39 activation energies by 4% (0.28 eV, and 7). Denser k-points moved barriers and activation energies by under 1% on average, and δD's prefactor by up to twofold. Compounds' faces weren't tested so. A search can miss a lower form or route. ", "about": "As this defect travels it carries 1 Sc atom with it. A migration barrier is the highest saddle of the lowest route found on which the defect advances without end, over the lowest form that has the same atoms, which needn't lie on that route. How much it carries depends on its number too, so the activation energy adds its formation energy, with atoms taken from or given to the bulk. That is an effective energy at 300 °C, with the chemical potentials that the bulk's single defects set at the exact composition. δD is its number per area in equilibrium, with its vibrations' entropy, times its diffusion coefficient and an atom's volume, on a terrace with no steps or thermal expansion. Neither δD nor the activation energy is given where it forms for under 0.15 eV in this slab, since a face with so cheap a defect wouldn't stay in this form. Rates are from classical harmonic transition-state theory, with the forms in equilibrium with each other, and are poor for barriers under about 0.15 eV. All methods use r²SCAN's vibrations of all the free atoms, in which any mode under 0.7 THz counts as that, but for a saddle's unstable one. Diffusion is that of a walk on the listed hops. A hop with no prefactor of its own takes that of r²SCAN's limiting one, and a form with no vibrations of its own takes the entropy of r²SCAN's lowest. The walk's count of parallel paths can be threefold off. The temperatures stand for a working chip, an accelerated test and the hottest step in making its wiring, at zero pressure. The current's force isn't calculated here. Lengths are in Å, volumes in Å³, charges in e and moments in μB. Bader charges are rough, and are left out where the program found their basins unstable.", "search": {"about": "The potential tried the extra atom's hops, alone and in exchange with a neighbour. The defect could have at most two further misplaced atoms or empty sites, within about 5 Å, and no deeper than 1.6 Å, not counting any rise of the reconstruction. That width left out its displaced neighbours. It sought no saddle over 7 eV. r²SCAN screened the likely hops by single points, and refined the lowest routes by climbing-image elastic bands.", "on the potential": {"forms": 55, "elastic bands": 1393}, "in r²SCAN": {"single points": 56, "relaxations": 25, "elastic bands": 27}}, "effective formation energy of its lowest form, eV": {"r²SCAN": 0.63, "PBEsol": 0.67, "RPBE": 0.57, "spread": "0.09 eV, or 15% of their mean size"}, "supercell": [[12.2599, 9.138, 0.0], [-12.2599, 9.138, 0.0], [0.0, 0.0, 24.0]], "top layers of the clean face, in r²SCAN": {"Al": {}, "Sc": {}}, "forms, with energies over each method's lowest": [{"form": 1, "energy, eV": {"r²SCAN": 0.0, "PBEsol": 0.06, "RPBE": 0.0}, "in r²SCAN": {"parts": [{"part": "Sc adatom", "height over the top": 0.16, "straight beneath": "Sc, 9.0 down", "neighbours": {"Al": "1 at 2.76, 1 at 2.82, 1 at 2.84, 1 at 2.90, 1 at 2.95, 1 at 3.07"}}], "other atoms far off any site, with that distance": [["Al", 1.13], ["Al", 0.99], ["Al", 0.87], ["Al", 0.75], ["Al", 0.65]], "structure": {"elements, in order": "Al36Sc12Al66Sc19", "positions": [[0.0, 2.7414, 6.5], [-8.1733, 11.8794, 6.5], [2.0433, 7.3104, 6.5], [6.13, 7.3104, 6.5], [-10.2166, 10.0518, 7.4138], [-6.13, 10.0518, 7.4138], [0.0, 8.2242, 8.3276], [4.0866, 8.2242, 8.3276], [2.0433, 3.6552, 8.3276], [-6.13, 12.7932, 8.3276], [2.0433, 6.3966, 9.2414], [6.13, 6.3966, 9.2414], [4.0867, 11.8794, 6.5], [8.1733, 11.8794, 6.5], [-6.13, 7.3104, 6.5], [-2.0433, 7.3104, 6.5], [6.13, 10.0518, 7.4138], [10.2166, 10.0518, 7.4138], [-8.1733, 8.2242, 8.3276], [-4.0867, 8.2242, 8.3276], [6.13, 12.7932, 8.3276], [-2.0433, 3.6552, 8.3276], [-6.13, 6.3966, 9.2414], [-2.0433, 6.3966, 9.2414], [-4.0866, 11.8794, 6.5], [0.0, 11.8794, 6.5], [-2.0433, 16.4484, 6.5], [2.0433, 16.4484, 6.5], [-2.0433, 10.0518, 7.4138], [2.0433, 10.0518, 7.4138], [8.1733, 8.2242, 8.3276], [0.0, 17.3622, 8.3276], [-2.0433, 12.7932, 8.3276], [2.0433, 12.7932, 8.3276], [-2.0433, 15.5346, 9.2414], [2.0433, 15.5346, 9.2414], [0.0, 5.4828, 7.4138], [4.0866, 5.4828, 7.4138], [0.0, 1.8276, 9.2414], [-8.1733, 10.9656, 9.2414], [4.0867, 14.6208, 7.4138], [-4.0867, 5.4828, 7.4138], [4.0867, 10.9656, 9.2414], [8.1733, 10.9656, 9.2414], [-4.0866, 14.6208, 7.4138], [0.0, 14.6208, 7.4138], [-4.0866, 10.9656, 9.2414], [0.0, 10.9656, 9.2414], [0.0047, 4.5667, 10.2081], [4.0829, 4.5815, 10.1725], [-10.2148, 9.1239, 10.1672], [-6.1284, 9.1202, 10.1501], [2.0326, 2.7582, 11.0831], [-6.1184, 11.9109, 11.047], [0.0149, 0.9086, 12.0009], [-8.171, 10.0304, 11.9981], [2.0215, 5.5237, 12.1066], [6.1455, 5.4913, 12.0101], [2.0233, 8.2636, 12.9263], [6.1642, 8.2404, 13.0392], [-0.0459, 6.3866, 14.0523], [4.0585, 6.4363, 13.9942], [2.1034, 1.7339, 13.7359], [-6.1719, 10.9773, 13.6313], [2.059, 4.755, 14.8402], [3.9191, 2.9223, 15.6432], [-1.6071, 2.3564, 16.1095], [1.1409, 2.6062, 16.0059], [2.0285, 7.4115, 15.5511], [4.0925, 13.7116, 10.1717], [-4.0887, 4.5749, 10.1619], [6.1265, 9.1257, 10.1541], [10.2179, 9.125, 10.1659], [6.1282, 11.8896, 11.0665], [-2.0293, 2.768, 11.0494], [4.1039, 10.0605, 11.9908], [8.1466, 10.0452, 12.0097], [-6.1352, 5.5217, 12.1067], [-2.0388, 5.4753, 12.0355], [-6.1351, 8.2251, 12.9474], [-2.0772, 8.1672, 13.0449], [-8.1869, 6.4013, 14.0224], [-4.0861, 6.3866, 14.0095], [6.1683, 10.9936, 13.967], [-2.0933, 1.8314, 13.6188], [-6.1515, 4.6035, 14.8886], [8.1085, 12.077, 15.637], [2.0569, 10.2931, 16.3767], [4.0488, 11.9377, 15.6169], [-6.1137, 7.2393, 15.5769], [-2.0911, 4.6191, 14.7525], [-4.0825, 13.7032, 10.1992], [0.0001, 13.7147, 10.1696], [-2.0459, 9.1265, 10.1711], [2.045, 9.117, 10.1314], [-2.0606, 11.9059, 11.0614], [2.0489, 11.8981, 11.0503], [-4.1017, 10.0486, 11.9872], [0.0109, 10.0403, 11.9809], [-2.0397, 14.6397, 12.0443], [2.0527, 14.6299, 12.0549], [10.2227, 8.1979, 12.9677], [-10.1879, 8.1955, 13.0949], [8.1642, 6.4375, 13.926], [0.072, 15.5644, 14.0073], [-2.0304, 10.879, 13.6745], [2.0452, 11.0149, 13.7548], [-1.8844, 13.8112, 14.7525], [0.0618, 11.9424, 15.6402], [-5.5879, 11.682, 16.071], [-2.8135, 11.693, 16.029], [-2.0265, 16.3304, 15.6541], [2.0477, 13.642, 14.7618], [-6.2477, 13.8782, 14.7249], [-0.0191, 7.2955, 11.1394], [4.0922, 7.3064, 11.1412], [0.0223, 3.6358, 13.0166], [4.0769, 3.7034, 12.859], [-0.0903, 0.1482, 14.8148], [-8.0329, 9.2426, 14.875], [-8.1857, 7.2888, 11.1303], [-4.0761, 7.2856, 11.1257], [4.1091, 12.8066, 12.8852], [-4.1195, 3.6845, 12.841], [4.0907, 9.2139, 14.7325], [8.3198, 9.2317, 14.8726], [8.1613, 7.3031, 11.1266], [0.0245, 16.433, 11.1401], [-4.0759, 12.7916, 13.0403], [0.0025, 12.806, 12.8615], [-4.1826, 9.2735, 14.8066], [-0.0359, 9.2122, 14.7658], [-4.0163, 14.2955, 16.4348]]}}}, {"form": 2, "energy, eV": {"r²SCAN": 0.0, "PBEsol": 0.0, "RPBE": 0.01}, "in r²SCAN": {"parts": [{"part": "Sc adatom", "height over the top": 0.16, "straight beneath": "Sc, 9.0 down", "neighbours": {"Al": "1 at 2.76, 1 at 2.82, 1 at 2.84, 1 at 2.90, 1 at 2.95, 1 at 3.05"}}], "other atoms far off any site, with that distance": [["Al", 1.13], ["Al", 0.87], ["Al", 0.75]], "its vibrations' entropy over form 1's, in k": 0.0, "its share of these defects at 300 °C": 0.48}}, {"form": 3, "energy, eV": {"r²SCAN": 0.13, "PBEsol": 0.08, "RPBE": 0.15}, "in r²SCAN": {"parts": [{"part": "Sc on Al's site", "site's depth under the top": 1.4}, {"part": "Al adatom", "height over the top": 0.04, "straight beneath": "Al, 2.7 down", "neighbours": {"Al": "2 at 2.62, 1 at 2.68", "Sc": "1 at 2.93, 2 at 3.07"}}], "the parts' distances from each other, from an antisite's lattice site": [3.24], "other atoms far off any site, with that distance": [["Al", 1.01], ["Al", 1.01], ["Al", 0.67], ["Al", 0.67], ["Al", 0.64]], "its vibrations' entropy over form 1's, in k": -0.7, "its share of these defects at 300 °C": 0.01}}, {"form": 4, "energy, eV": {"r²SCAN": 0.17, "PBEsol": 0.07, "RPBE": 0.17}, "in r²SCAN": {"parts": [{"part": "Sc adatom", "height over the top": 0.21, "straight beneath": "Sc, 9.1 down", "neighbours": {"Al": "1 at 2.77, 1 at 2.81, 1 at 2.83, 1 at 2.84, 1 at 2.86"}}], "other atoms far off any site, with that distance": [["Al", 0.77], ["Al", 0.73]], "its vibrations' entropy over form 1's, in k": -0.3, "its share of these defects at 300 °C": 0.01}}, {"form": 5, "energy, eV": {"r²SCAN": 0.27, "PBEsol": 0.26, "RPBE": 0.24}, "in r²SCAN": {"parts": [{"part": "Sc on Al's site", "site's depth under the top": 0.6}, {"part": "Al adatom", "height over the top": 0.0, "straight beneath": "Sc, 8.9 down", "neighbours": {"Al": "1 at 2.61, 1 at 2.68, 1 at 2.73, 1 at 2.75", "Sc": "1 at 2.86"}}], "the parts' distances from each other, from an antisite's lattice site": [2.86], "other atoms far off any site, with that distance": [["Al", 0.96]]}}, {"form": 6, "energy, eV": {"r²SCAN": 0.27, "PBEsol": 0.26, "RPBE": 0.27}, "in r²SCAN": {"parts": [{"part": "Sc on Al's site", "site's depth under the top": 0.6}, {"part": "Al adatom", "height over the top": -0.15, "straight beneath": "no atom", "neighbours": {"Al": "1 at 2.59, 1 at 2.61, 1 at 2.71", "Sc": "1 at 2.78, 1 at 3.13, 1 at 3.15"}}], "the parts' distances from each other, from an antisite's lattice site": [2.04], "other atoms far off any site, with that distance": [["Al", 1.02], ["Al", 1.01], ["Sc", 0.91], ["Al", 0.78]]}}, {"form": 7, "energy, eV": {"r²SCAN": 0.82, "PBEsol": 0.67, "RPBE": 0.79}, "in r²SCAN": {"parts": [{"part": "Sc adatom", "height over the top": -0.28, "straight beneath": "Al, 9.5 down", "neighbours": {"Al": "1 at 2.85, 2 at 2.94, 1 at 3.08", "Sc": "2 at 3.25"}, "moment": 0.65}], "other atoms far off any site, with that distance": [["Al", 0.69]]}}, {"form": 8, "energy, eV": {"r²SCAN": 0.83, "PBEsol": 0.73, "RPBE": 0.78}, "in r²SCAN": {"parts": [{"part": "Sc adatom", "height over the top": -0.28, "straight beneath": "Al, 9.5 down", "neighbours": {"Al": "1 at 2.85, 1 at 2.91, 1 at 2.97, 1 at 3.09", "Sc": "1 at 3.23, 1 at 3.28"}, "moment": 0.68}], "other atoms far off any site, with that distance": [["Al", 0.84], ["Al", 0.7]]}}, {"form": 9, "energy, eV": {"r²SCAN": 0.83, "PBEsol": 0.63, "RPBE": 0.8}, "in r²SCAN": {"parts": [{"part": "Sc adatom", "height over the top": -0.28, "straight beneath": "Al, 9.5 down", "neighbours": {"Al": "1 at 2.85, 1 at 2.92, 1 at 2.95, 1 at 3.09", "Sc": "1 at 3.22, 1 at 3.24"}, "moment": 0.58}], "other atoms far off any site, with that distance": [["Al", 0.69], ["Al", 0.64]]}}, {"form": 10, "energy, eV": {"r²SCAN": 0.84, "PBEsol": 0.83, "RPBE": 0.78}, "in r²SCAN": {"parts": [{"part": "Sc adatom", "height over the top": 0.3, "straight beneath": "Al, 2.8 down", "neighbours": {"Al": "1 at 2.74, 1 at 2.76, 1 at 2.83, 1 at 2.88", "Sc": "1 at 3.39, 1 at 3.43"}, "moment": 0.47}], "other atoms far off any site, with that distance": [["Al", 1.7], ["Al", 1.03], ["Al", 0.92], ["Al", 0.87], ["Al", 0.84], ["Al", 0.64]]}}, {"form": 11, "energy, eV": {"r²SCAN": 0.85, "PBEsol": 0.74, "RPBE": 0.84}, "in r²SCAN": {"parts": [{"part": "Sc adatom", "height over the top": 0.35, "straight beneath": "Al, 2.8 down", "neighbours": {"Al": "2 at 2.73, 1 at 2.85, 1 at 3.00", "Sc": "2 at 3.36"}, "moment": 0.58}], "other atoms far off any site, with that distance": [["Al", 0.86], ["Al", 0.86]]}}, {"form": 12, "energy, eV": {"r²SCAN": 0.91, "PBEsol": 0.87, "RPBE": 0.88}, "in r²SCAN": {"parts": [{"part": "Sc adatom", "height over the top": 0.34, "straight beneath": "Al, 2.8 down", "neighbours": {"Al": "2 at 2.73, 1 at 2.85, 1 at 3.00", "Sc": "1 at 3.34, 1 at 3.37"}, "moment": 0.59}], "other atoms far off any site, with that distance": [["Al", 0.99], ["Al", 0.86], ["Al", 0.85], ["Al", 0.64], ["Al", 0.61], ["Al", 0.6]]}}], "hops, with energies likewise": [{"hop": 1, "from form": 2, "to form": 4, "moves": ["Al goes 1.54 Å, from off the sites to Al's site", "Al goes 1.32 Å, from off the sites to Al's site"], "saddle, eV": {"r²SCAN": 0.23, "PBEsol": 0.16, "RPBE": 0.21}}, {"hop": 2, "from form": 6, "to form": 2, "moves": ["Sc goes 2.0 Å", "Al goes 1.79 Å"], "saddle, eV": {"r²SCAN": 0.48, "PBEsol": 0.48, "RPBE": 0.44}}, {"hop": 3, "from form": 7, "to form": 8, "moves": ["Al goes 0.84 Å"], "saddle, eV": {"r²SCAN": 0.83, "PBEsol": 0.71, "RPBE": 0.78}}, {"hop": 4, "from form": 4, "to form": 9, "moves": ["Sc goes 2.62 Å"], "saddle, eV": {"r²SCAN": 0.99, "PBEsol": 0.82, "RPBE": 0.94}, "r²SCAN Vineyard prefactor from form 1, THz": 20.0, "note": "To within 0.15 Å, its saddle is also that of hops 5 and 6, and they share its rate in the diffusion."}, {"hop": 5, "from form": 9, "to form": 4, "moves": ["Sc goes 2.53 Å"], "saddle, eV": {"r²SCAN": 0.99, "PBEsol": 0.82, "RPBE": 0.94}, "r²SCAN Vineyard prefactor from form 1, THz": 20.0, "note": "To within 0.15 Å, its saddle is also that of hops 4 and 6, and they share its rate in the diffusion."}, {"hop": 6, "from form": 7, "to form": 4, "moves": ["Sc goes 2.58 Å"], "saddle, eV": {"r²SCAN": 0.99, "PBEsol": 0.82, "RPBE": 0.94}, "r²SCAN Vineyard prefactor from form 1, THz": 20.0, "note": "To within 0.15 Å, its saddle is also that of hops 4 and 5, and they share its rate in the diffusion."}, {"hop": 7, "from form": 12, "to form": 11, "moves": ["Al goes 1.08 Å, from off the sites to Al's site", "Al goes 0.77 Å"], "saddle, eV": {"r²SCAN": 0.93, "PBEsol": 0.86, "RPBE": 0.89}, "r²SCAN Vineyard prefactor from form 1, THz": 7.8}, {"hop": 8, "from form": 10, "to form": 11, "moves": ["Al goes 2.24 Å", "Al goes 1.97 Å, from off the sites to Al's site"], "saddle, eV": {"r²SCAN": 0.96, "PBEsol": 0.9, "RPBE": 0.91}}, {"hop": 9, "from form": 3, "to form": 4, "moves": ["Al goes 3.1 Å, from off the sites to Al's site", "Sc goes 2.63 Å, from Al's site to off the sites"], "saddle, eV": {"r²SCAN": 1.12, "PBEsol": 1.09, "RPBE": 1.03}, "r²SCAN Vineyard prefactor from form 1, THz": 1.7}, {"hop": 10, "from form": 12, "to form": 5, "moves": ["Al goes 2.79 Å, from Al's site to off the sites", "Sc goes 2.1 Å, from off the sites to Al's site", "Al swings aside and back", "Al goes 0.85 Å, from off the sites to Al's site", "Al swings aside and back"], "saddle, eV": {"r²SCAN": 1.11, "PBEsol": 1.03, "RPBE": 0.98}, "r²SCAN Vineyard prefactor from form 1, THz": 18.0}, {"hop": 11, "from form": 5, "to form": 6, "moves": ["Al goes 2.82 Å, from Al's site to off the sites", "Al goes 2.68 Å, from off the sites to Al's site", "Sc goes 0.76 Å, from Al's site to off the sites", "Al goes 1.0 Å, from Al's site to off the sites"], "saddle, eV": {"r²SCAN": 1.21, "PBEsol": 1.23, "RPBE": 1.09}, "r²SCAN Vineyard prefactor from form 1, THz": 8.9}, {"hop": 12, "from form": 2, "to form": 2, "moves": ["Sc goes 3.97 Å", "Al goes 1.52 Å, from off the sites to Al's site", "Al goes 1.52 Å, from Al's site to off the sites", "Al goes 1.4 Å, from Al's site to off the sites", "Al goes 1.4 Å, from off the sites to Al's site"], "saddle, eV": {"r²SCAN": 1.42, "PBEsol": 1.38, "RPBE": 1.24}}, {"hop": 13, "from form": 10, "to form": 4, "moves": ["Sc goes 4.01 Å", "Al goes 2.15 Å, from off the sites to Al's site", "Al goes 1.94 Å, from off the sites to Al's site", "Al goes 0.89 Å, from off the sites to Al's site"], "saddle, eV": {"r²SCAN": 1.65, "PBEsol": 1.66, "RPBE": 1.47}}, {"hop": 14, "from form": 8, "to form": 11, "moves": ["Sc goes 4.01 Å", "Al goes 1.38 Å", "Al goes 1.32 Å, from Al's site to off the sites"], "saddle, eV": {"r²SCAN": 1.47, "PBEsol": 1.47, "RPBE": 1.45}, "r²SCAN Vineyard prefactor from form 1, THz": 40.0, "note": "To within 0.15 Å, its saddle is also that of hops 15 and 16, and they share its rate in the diffusion."}, {"hop": 15, "from form": 10, "to form": 7, "moves": ["Sc goes 4.22 Å", "Al goes 1.67 Å, from off the sites to Al's site", "Al goes 1.74 Å, from off the sites to Al's site", "Al goes 0.82 Å", "Al goes 0.86 Å, from off the sites to Al's site"], "saddle, eV": {"r²SCAN": 1.47, "PBEsol": 1.47, "RPBE": 1.45}, "r²SCAN Vineyard prefactor from form 1, THz": 40.0, "note": "To within 0.15 Å, its saddle is also that of hops 14 and 16, and they share its rate in the diffusion."}, {"hop": 16, "from form": 9, "to form": 11, "moves": ["Sc goes 4.02 Å"], "saddle, eV": {"r²SCAN": 1.47, "PBEsol": 1.47, "RPBE": 1.45}, "r²SCAN Vineyard prefactor from form 1, THz": 40.0, "note": "To within 0.15 Å, its saddle is also that of hops 14 and 15, and they share its rate in the diffusion."}], "directions": {"along [001]": {"the hops in one period of r²SCAN's route, each in some orientation and sense": [9, 4, 5, 9], "limiting hop": {"r²SCAN": 9, "PBEsol": 9, "RPBE": 9}, "migration barrier, eV": {"r²SCAN": 1.12, "PBEsol": 1.09, "RPBE": 1.03, "spread": "0.09 eV, or 8% of their mean size"}, "form 1 isn't on this route, whose barrier from its own lowest form is, in eV": {"r²SCAN": 0.99, "PBEsol": 1.03, "RPBE": 0.89}, "activation energy, with its formation, eV": {"r²SCAN": 1.75, "PBEsol": 1.76, "RPBE": 1.61, "spread": "0.15 eV, or 9% of their mean size"}, "rates": {"r²SCAN unstable mode, i THz": 2.3, "r²SCAN Vineyard prefactor from form 1, in the fixed cell, THz": 1.7, "prefactor in a method with another limiting hop or lowest form, from r²SCAN's vibrations of those, as used, THz": {"PBEsol": 1.7}, "log10 of the passages over one such saddle each way, per second, over the number of defects in the lowest form": {"100 °C": {"r²SCAN": -2.9, "PBEsol": -2.6, "RPBE": -1.7, "spread": 1.2}, "300 °C": {"r²SCAN": 2.4, "PBEsol": 2.6, "RPBE": 3.1, "spread": 0.7}, "400 °C": {"r²SCAN": 3.8, "PBEsol": 4.0, "RPBE": 4.5, "spread": 0.7}}}, "log10 of the defect's own diffusion coefficient at 300 °C, in cm²/s": {"r²SCAN": -12.5, "PBEsol": -12.2, "RPBE": -11.5}, "log10 of δD, in cm³/s": {"100 °C": {"r²SCAN": -34.6, "PBEsol": -34.9, "RPBE": -32.6, "spread": 2.3}, "300 °C": {"r²SCAN": -26.2, "PBEsol": -26.5, "RPBE": -24.8, "spread": 1.7}, "400 °C": {"r²SCAN": -23.9, "PBEsol": -24.2, "RPBE": -22.7, "spread": 1.5}}, "limiting saddle, in r²SCAN": {"moving atoms": [{"element": "Al", "off the straight line": 0.05, "neighbours": {"Al": "1 at 2.56, 1 at 2.61, 1 at 2.64", "Sc": "1 at 2.88, 2 at 3.22"}}, {"element": "Sc", "off the straight line": 0.12, "neighbours": {"Al": "2 at 2.79, 1 at 2.85, 1 at 2.88, 1 at 2.92"}}], "structure": {"elements, in order": "Al36Sc12Al66Sc19", "positions": [[0.0, 2.7414, 6.5], [-8.1733, 11.8794, 6.5], [2.0433, 7.3104, 6.5], [6.13, 7.3104, 6.5], [-10.2166, 10.0518, 7.4138], [-6.13, 10.0518, 7.4138], [0.0, 8.2242, 8.3276], [4.0866, 8.2242, 8.3276], [2.0433, 3.6552, 8.3276], [-6.13, 12.7932, 8.3276], [2.0433, 6.3966, 9.2414], [6.13, 6.3966, 9.2414], [4.0867, 11.8794, 6.5], [8.1733, 11.8794, 6.5], [-6.13, 7.3104, 6.5], [-2.0433, 7.3104, 6.5], [6.13, 10.0518, 7.4138], [10.2166, 10.0518, 7.4138], [-8.1733, 8.2242, 8.3276], [-4.0867, 8.2242, 8.3276], [6.13, 12.7932, 8.3276], [-2.0433, 3.6552, 8.3276], [-6.13, 6.3966, 9.2414], [-2.0433, 6.3966, 9.2414], [-4.0866, 11.8794, 6.5], [0.0, 11.8794, 6.5], [-2.0433, 16.4484, 6.5], [2.0433, 16.4484, 6.5], [-2.0433, 10.0518, 7.4138], [2.0433, 10.0518, 7.4138], [8.1733, 8.2242, 8.3276], [0.0, 17.3622, 8.3276], [-2.0433, 12.7932, 8.3276], [2.0433, 12.7932, 8.3276], [-2.0433, 15.5346, 9.2414], [2.0433, 15.5346, 9.2414], [0.0, 5.4828, 7.4138], [4.0866, 5.4828, 7.4138], [0.0, 1.8276, 9.2414], [-8.1733, 10.9656, 9.2414], [4.0867, 14.6208, 7.4138], [-4.0867, 5.4828, 7.4138], [4.0867, 10.9656, 9.2414], [8.1733, 10.9656, 9.2414], [-4.0866, 14.6208, 7.4138], [0.0, 14.6208, 7.4138], [-4.0866, 10.9656, 9.2414], [0.0, 10.9656, 9.2414], [-0.0021, 4.5647, 10.1995], [4.0879, 4.5608, 10.1974], [-10.2158, 9.1287, 10.1799], [-6.1209, 9.1179, 10.1301], [2.0467, 2.7893, 11.0541], [-6.1422, 11.8933, 11.0807], [-0.0377, 0.9012, 11.9846], [-8.1201, 10.0402, 11.9801], [2.0341, 5.5272, 12.0737], [6.1103, 5.4596, 12.0287], [2.0477, 8.2453, 12.9254], [6.1082, 8.1991, 12.9795], [0.0058, 6.4105, 14.0105], [4.0978, 6.4409, 13.8538], [2.066, 1.6085, 13.5489], [-6.0916, 10.9911, 13.8164], [4.5741, 2.698, 15.9054], [-2.1952, 0.899, 16.4428], [-0.5249, 2.8112, 15.8962], [2.0043, 7.4233, 15.6555], [-6.1173, 13.7562, 14.8209], [4.0931, 13.7113, 10.171], [-4.0841, 4.5712, 10.1755], [6.1307, 9.1248, 10.149], [10.2111, 9.1163, 10.1319], [6.1306, 11.895, 11.0761], [-2.0324, 2.7531, 11.0701], [4.0905, 10.0691, 11.9867], [8.1609, 10.0552, 11.9789], [-6.122, 5.5158, 12.1174], [-2.0216, 5.4542, 12.0248], [-6.1235, 8.2323, 12.9286], [-2.0026, 8.1618, 12.9994], [-8.1762, 6.3781, 14.0183], [-4.0622, 6.3541, 13.982], [6.1055, 11.0111, 13.9418], [-2.073, 1.8617, 13.8017], [-6.1087, 4.5618, 14.9693], [8.2503, 11.8801, 15.6262], [2.0332, 10.3569, 16.3738], [4.0455, 11.958, 15.6203], [-6.1033, 7.2881, 15.5502], [-2.0783, 4.5865, 14.7285], [-4.0943, 13.7087, 10.1842], [-0.0091, 13.7114, 10.1724], [-2.0408, 9.1235, 10.1531], [2.0417, 9.1324, 10.1375], [-2.0519, 11.8986, 11.0842], [2.0422, 11.9007, 11.049], [-4.0662, 10.0566, 11.9857], [-0.0053, 10.0682, 11.9819], [-2.0527, 14.6597, 12.1274], [2.0441, 14.6044, 12.0146], [10.2217, 8.2475, 12.933], [-10.2187, 8.0901, 13.0516], [8.1538, 6.3731, 13.9965], [0.0037, 15.5297, 14.0294], [-2.0236, 11.0102, 13.9298], [2.0457, 11.0466, 13.7491], [-2.0738, 13.7158, 14.9683], [0.033, 11.9735, 15.6192], [-5.9565, 9.9601, 16.4363], [-4.106, 11.8287, 15.6255], [-2.0619, 16.4655, 15.5537], [2.0438, 13.6627, 14.7224], [2.0211, 3.2438, 15.5181], [-0.0033, 7.2978, 11.1294], [4.0951, 7.3035, 11.1107], [0.0667, 3.6321, 12.995], [4.0098, 3.6464, 13.0208], [0.0122, 0.102, 14.7741], [-8.1689, 9.1962, 14.7541], [-8.1774, 7.2826, 11.1317], [-4.0704, 7.2939, 11.136], [4.112, 12.8262, 12.879], [-4.1088, 3.6593, 12.89], [4.0661, 9.2043, 14.7412], [8.1048, 9.1547, 14.7005], [8.1645, 7.2989, 11.1341], [0.0062, 16.4201, 11.1295], [-4.0852, 12.8126, 12.9206], [-0.0262, 12.8305, 12.8804], [-3.9989, 9.1192, 14.6942], [0.023, 9.2208, 14.7258], [3.7964, 5.3361, 16.3999]]}}}, "across [001]": {"the hops in one period of r²SCAN's route, each in some orientation and sense": [15, 6, 1, 2, 11, 10, 7, 8], "limiting hop": {"r²SCAN": 15, "PBEsol": 14, "RPBE": 15}, "migration barrier, eV": {"r²SCAN": 1.47, "PBEsol": 1.47, "RPBE": 1.45, "spread": "0.03 eV, or 2% of their mean size"}, "activation energy, with its formation, eV": {"r²SCAN": 2.1, "PBEsol": 2.14, "RPBE": 2.02, "spread": "0.12 eV, or 6% of their mean size"}, "rates": {"r²SCAN unstable mode, i THz": 1.7, "r²SCAN Vineyard prefactor from form 1, in the fixed cell, THz": 40.0, "prefactor in a method with another limiting hop or lowest form, from r²SCAN's vibrations of those, as used, THz": {"PBEsol": 40.0}, "log10 of the passages over one such saddle each way, per second, over the number of defects in the lowest form": {"100 °C": {"r²SCAN": -6.3, "PBEsol": -6.2, "RPBE": -5.9, "spread": 0.4}, "300 °C": {"r²SCAN": 0.7, "PBEsol": 0.7, "RPBE": 0.9, "spread": 0.2}, "400 °C": {"r²SCAN": 2.6, "PBEsol": 2.6, "RPBE": 2.8, "spread": 0.2}}}, "log10 of the defect's own diffusion coefficient at 300 °C, in cm²/s": {"r²SCAN": -14.0, "PBEsol": -13.9, "RPBE": -13.8}, "log10 of δD, in cm³/s": {"100 °C": {"r²SCAN": -37.7, "PBEsol": -38.3, "RPBE": -36.6, "spread": 1.7}, "300 °C": {"r²SCAN": -27.8, "PBEsol": -28.2, "RPBE": -27.1, "spread": 1.1}, "400 °C": {"r²SCAN": -25.1, "PBEsol": -25.4, "RPBE": -24.5, "spread": 0.9}}, "limiting saddle, in r²SCAN": {"moving atoms": [{"element": "Sc", "off the straight line": 0.26, "neighbours": {"Al": "2 at 2.93, 1 at 3.05", "Sc": "2 at 2.97"}, "Bader charge": 0.81, "moment": 1.08}, {"element": "Al", "off the straight line": 0.07, "neighbours": {"Al": "1 at 2.58, 2 at 2.64, 1 at 2.84", "Sc": "1 at 2.98, 1 at 3.03"}, "Bader charge": -0.37}, {"element": "Al", "off the straight line": 0.01, "neighbours": {"Al": "1 at 2.58, 1 at 2.64, 1 at 2.75, 1 at 2.91, 1 at 3.26", "Sc": "1 at 2.92, 1 at 2.95"}, "Bader charge": -0.32}, {"element": "Al", "off the straight line": 0.18, "neighbours": {"Al": "1 at 2.64, 1 at 2.68, 1 at 2.71, 1 at 3.10, 1 at 3.22", "Sc": "2 at 2.93, 1 at 3.01"}, "Bader charge": -0.43}, {"element": "Al", "off the straight line": 0.05, "neighbours": {"Al": "1 at 2.58, 2 at 2.64, 1 at 2.85", "Sc": "1 at 2.98, 1 at 3.03"}, "Bader charge": -0.37}], "structure": {"elements, in order": "Al36Sc12Al66Sc19", "positions": [[0.0, 2.7414, 6.5], [-8.1733, 11.8794, 6.5], [2.0433, 7.3104, 6.5], [6.13, 7.3104, 6.5], [-10.2166, 10.0518, 7.4138], [-6.13, 10.0518, 7.4138], [0.0, 8.2242, 8.3276], [4.0866, 8.2242, 8.3276], [2.0433, 3.6552, 8.3276], [-6.13, 12.7932, 8.3276], [2.0433, 6.3966, 9.2414], [6.13, 6.3966, 9.2414], [4.0867, 11.8794, 6.5], [8.1733, 11.8794, 6.5], [-6.13, 7.3104, 6.5], [-2.0433, 7.3104, 6.5], [6.13, 10.0518, 7.4138], [10.2166, 10.0518, 7.4138], [-8.1733, 8.2242, 8.3276], [-4.0867, 8.2242, 8.3276], [6.13, 12.7932, 8.3276], [-2.0433, 3.6552, 8.3276], [-6.13, 6.3966, 9.2414], [-2.0433, 6.3966, 9.2414], [-4.0866, 11.8794, 6.5], [0.0, 11.8794, 6.5], [-2.0433, 16.4484, 6.5], [2.0433, 16.4484, 6.5], [-2.0433, 10.0518, 7.4138], [2.0433, 10.0518, 7.4138], [8.1733, 8.2242, 8.3276], [0.0, 17.3622, 8.3276], [-2.0433, 12.7932, 8.3276], [2.0433, 12.7932, 8.3276], [-2.0433, 15.5346, 9.2414], [2.0433, 15.5346, 9.2414], [0.0, 5.4828, 7.4138], [4.0866, 5.4828, 7.4138], [0.0, 1.8276, 9.2414], [-8.1733, 10.9656, 9.2414], [4.0867, 14.6208, 7.4138], [-4.0867, 5.4828, 7.4138], [4.0867, 10.9656, 9.2414], [8.1733, 10.9656, 9.2414], [-4.0866, 14.6208, 7.4138], [0.0, 14.6208, 7.4138], [-4.0866, 10.9656, 9.2414], [0.0, 10.9656, 9.2414], [0.0031, 4.5759, 10.1736], [4.085, 4.5782, 10.1747], [-10.2118, 9.1202, 10.1602], [-6.1299, 9.1172, 10.1569], [2.0446, 2.7489, 11.0677], [-6.1298, 11.907, 11.0344], [0.0367, 0.9011, 11.9919], [-8.1902, 10.0381, 12.0024], [2.0404, 5.5169, 12.0885], [6.13, 5.4844, 12.0798], [2.0041, 8.2138, 12.9079], [6.1299, 8.1826, 13.1634], [-0.0732, 6.3788, 14.056], [4.1209, 6.3758, 14.0546], [2.0462, 1.8054, 13.884], [-6.13, 10.9969, 13.631], [2.0339, 4.6796, 14.8358], [3.8242, 2.9022, 15.6707], [-2.0608, 1.9425, 16.2344], [0.2736, 2.9026, 15.6786], [2.0331, 7.2765, 15.5568], [-6.1288, 13.5303, 14.8025], [4.094, 13.7107, 10.1819], [-4.0939, 4.5727, 10.1818], [6.13, 9.1229, 10.1504], [10.2221, 9.1152, 10.1511], [6.1299, 11.8924, 11.0652], [-2.0413, 2.7808, 11.0266], [4.0893, 10.0455, 11.9742], [8.1706, 10.0456, 11.9741], [-6.1299, 5.5134, 12.0791], [-2.048, 5.4825, 12.0675], [-6.1298, 8.2221, 12.9323], [-2.0484, 8.212, 13.1035], [-8.2492, 6.376, 14.064], [-4.0107, 6.3757, 14.0636], [6.1299, 10.8808, 13.8234], [-2.0012, 1.8602, 13.593], [-6.1301, 4.6853, 14.7697], [7.7411, 11.9183, 15.744], [2.0597, 11.082, 16.2336], [4.5192, 11.9179, 15.745], [-6.1298, 7.2755, 15.5381], [-2.056, 4.4146, 14.8252], [-4.0849, 13.7162, 10.1745], [-0.0031, 13.714, 10.1737], [-2.0481, 9.12, 10.1601], [2.0379, 9.1153, 10.1512], [-2.0446, 11.8867, 11.0677], [2.0413, 11.9189, 11.0266], [-4.0698, 10.0379, 12.002], [-0.0365, 10.0388, 11.9916], [-2.0405, 14.6549, 12.0883], [2.0482, 14.6207, 12.0679], [10.2558, 8.2142, 12.9078], [-10.2111, 8.2125, 13.104], [8.1386, 6.3758, 14.0547], [0.0737, 15.5169, 14.0567], [-2.0459, 10.9422, 13.8819], [2.0011, 10.9974, 13.5923], [-2.0343, 13.8184, 14.835], [-0.2761, 12.0404, 15.6793], [-6.1283, 11.0313, 16.2825], [-3.8187, 12.038, 15.6725], [-2.033, 16.4152, 15.5563], [2.056, 13.5528, 14.8256], [-0.0334, 7.2848, 11.1421], [4.1149, 7.2904, 11.1626], [0.0233, 3.6747, 12.8769], [4.06, 3.6698, 12.8714], [-0.1082, 0.1114, 14.8214], [-8.0544, 9.2479, 14.8263], [-8.1977, 7.2868, 11.1502], [-4.0621, 7.2865, 11.1501], [4.1131, 12.7945, 12.8988], [-4.1131, 3.6566, 12.8984], [3.869, 9.2631, 14.7121], [8.3906, 9.2634, 14.7118], [8.1449, 7.2904, 11.1626], [0.0335, 16.4229, 11.1425], [-4.0596, 12.8075, 12.8714], [-0.0233, 12.8127, 12.8772], [-4.2047, 9.2477, 14.8259], [0.1083, 9.2492, 14.8213], [-6.1297, 0.483, 16.6018]]}}}}, "for reference, copper's adatom on (111), calculated alike": {"migration barrier, eV": {"r²SCAN": 0.05, "PBEsol": 0.05, "RPBE": 0.05}, "activation energy, with its formation, eV": {"r²SCAN": 0.94, "PBEsol": 0.99, "RPBE": 0.75}}, "doubts": ["No wider cell was run, for its cost.", "Some of these results are doubtful; see the notes after them."], "notes_on_the_results": {"doubts": ["The potential's search left paths untried or unsettled that might be lower.", "On the potential it also had a lower form that was too wide, deep or tangled to be followed.", "Its lowest form, or one on its route, disturbs atoms half a cell apart, and so feels its own image. A larger cell could change its energies by more than in our tests. ", "The search found other magnetic states, lower by up to 0.28 eV in r²SCAN, 0.03 eV in PBEsol and 0.10 eV in RPBE. Their energies are used, but their structures weren't relaxed again. r²SCAN tends to overstate metals' magnetism.", "In r²SCAN the Al adatom on (210) forms for under 0.15 eV, so in equilibrium this face wouldn't stay in this form."]}, "run_times": ["r²SCAN relaxation of the crystal, and its stresses in each functional, in the DFT code (4 atoms): 18 s on 16 vCPUs (AMD EPYC).", "r²SCAN relaxation of the clean face in the DFT code (44 atoms): 12 s on 16 vCPUs (AMD EPYC).", "r²SCAN relaxation, 39 runs (132 to 133 atoms): 9 to 18 s each on one H100.", "r²SCAN single point, with a search for lower electronic states, in the DFT code, 29 runs (132 to 133 atoms): 21 to 47 s each on one H100.", "PBEsol single point, with a search for lower electronic states, in the DFT code, 29 runs (132 to 133 atoms): 15 to 31 s each on one H100.", "RPBE single point, with a search for lower electronic states, in the DFT code, 29 runs (132 to 133 atoms): 15 to 27 s each on one H100.", "r²SCAN vibrations in the DFT code (132 atoms): 125 s on one H100.", "search for forms and paths on a learned potential (133 atoms): 19,613 s on 16 vCPUs (AMD EPYC 9755).", "r²SCAN single points on proposed structures in the DFT code, 13 runs (133 atoms): 9 to 24 s each on one H100.", "r²SCAN climbing-image elastic band in the DFT code, 48 runs (133 atoms): 21 to 64 s each on one H100.", "r²SCAN vibrations, for some of the atoms, in the DFT code, 24 runs (133 atoms): 85 to 133 s each on one H100.", "search for forms and paths on a learned potential (133 atoms): 10,521 s on 32 vCPUs (AMD EPYC 9755)."]}